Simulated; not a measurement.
{"property": "migration barrier, by several methods", "host": "BN", "host_structure": "zinc-blende", "defect": "interstitial Sb", "charge": -1, "unpaired_electrons": 0, "definition": "The highest point of the lowest path that was found on which the guest can travel without end in at least one direction, counted from the defect's lowest form (a form is a relaxed local minimum), at a fixed charge and spin. As for diffusion in equilibrium, the path needn't pass through that form, though a guest that starts there has to get out of it first. The guest may take a host atom's site while that atom stays beside it (within 3.3 Å for the lowest form, unless the path has a lower one, and about 4.7 Å on the way, or 0.3 Å more in the larger cell). It leaves out the energy to form the defect, and any trapping at others. That path is r²SCAN's, for travel in all three dimensions. A rough first look in r²SCAN tried the charges +5, +3, +1 and −1. This one was taken as the lowest of those over part of the gap. It needn't be the stable one at a given Fermi level.", "in_every_method": "The structures are r²SCAN's, in fixed supercells on the host's r²SCAN lattice, and the other methods' values are at those. A method shares the doubts of those that it builds on. There is no zero-point, thermal or spin–orbit term, and the two functionals have no added dispersion term. The values are for supercells with no spin polarisation, and a state with opposite moments on two parts of the defect can be lower. A charged cell has a uniform background, and no correction, which would nearly cancel in a barrier.", "check_against_measurements": "Only the two functionals were set against measurements of anything like this defect. The search can miss a lower form or path, which no later method would mend, and a measured barrier can include trapping or be along a harder direction.", "methods": [{"method": "r²SCAN", "program": "dft", "how": "Plane-wave PAW DFT, on the host's r²SCAN lattice, with the supercell fixed and all atoms free. Forms were relaxed from many starts and joined by climbing-image elastic bands, in r²SCAN at 420 eV, in 128 sites with one mean-value k-point. The search then went on from its low forms and hops in 432 sites with the Γ point. In all it took 226 relaxations and 304 bands in r²SCAN. r²SCAN's barrier is from single points on the deciding structures, at 520 eV with one mean-value k-point. Those runs were made earlier, and aren't among the times below.", "known_error": "It missed 10 loosely measured barriers of interstitials, most in nitrides, by 0.43 eV on average (at worst 1.15 too low).", "barrier_eV": 5.57}, {"method": "HSE06", "program": "dft", "how": "r²SCAN's value, plus the change from r²SCAN to HSE06 in self-consistent single points, in 128 sites at 520 eV with one mean-value k-point.", "known_error": "With its own structures it did about as well as r²SCAN on those.", "doubts": ["Some of these results are doubtful; see the notes after them."], "barrier_eV": 5.4, "notes_on_the_results": {"doubts": ["In earlier runs, with structures that HSE06 relaxed itself, its barrier was 5.65 eV, so r²SCAN's may not suit this or the later methods."]}}, {"method": "RPA+ on r²SCAN's orbitals", "program": "dft", "how": "r²SCAN's value, plus the change from r²SCAN to exact exchange with random-phase correlation and a local short-range correction, evaluated once on r²SCAN's orbitals. That is for the whole cell of 128 sites at 500 eV, without the cores' correlation, at the one k-point (½, ½, 0).", "known_error": "It wasn't checked on this sort of defect, and was no nearer than r²SCAN to other guests' measured barriers. Another k-point moved its change by up to 0.24 eV in a test with a small gap, and by 0.03 or less in four others.", "barrier_eV": 5.61, "each_run_with_its_scf": ["13.6 minutes on 32 vCPUs, with 22 GiB", "11.1 minutes on 32 vCPUs, with 22 GiB"]}, {"method": "RPA+ on HSE06's orbitals", "program": "dft", "how": "HSE06's value, plus the change from HSE06 to exact exchange with random-phase correlation and a local short-range correction, evaluated once on HSE06's orbitals. That is for the whole cell of 128 sites at 500 eV, without the cores' correlation, at the one k-point (½, ½, 0).", "known_error": "It wasn't checked on this sort of defect, and was no nearer than r²SCAN to other guests' measured barriers. Other k-points moved its change by up to 0.05 eV in five hops in Si and Ge.", "barrier_eV": 5.58, "each_run_with_its_scf": ["22.3 minutes on 32 vCPUs, with 28 GiB", "18.9 minutes on 32 vCPUs, with 28 GiB"]}, {"method": "CCSD(T) embedded in RPA+", "program": "dft", "how": "The value in RPA+ on HSE06's orbitals, plus the change when coupled cluster with singles, doubles and perturbative triples replaces it for 64 electrons on and around 1 Sb, 7 B and 6 N, in the same cell and at the same k-point. It keeps about 8 to 11 virtual natural orbitals for each occupied one, with an MP2 correction for more. The rest of the crystal stays in RPA+.", "known_error": "It wasn't checked on this sort of defect, and was no nearer than r²SCAN to other guests' measured barriers. A larger region or more virtual orbitals moved it by up to 0.03 eV in five simple closed-shell hops.", "doubts": ["Some of these results are doubtful; see the notes after them."], "barrier_eV": 5.59, "each_run_with_its_scf_and_rpa": ["32.5 minutes on 32 vCPUs, with 42 GiB", "41.2 minutes on 32 vCPUs, with 43 GiB"], "notes_on_the_results": {"doubts": ["The region's orbitals weren't clearly set apart from the rest in both structures, so the two regions may not be alike."]}}], "warnings_in_those_runs": {"correlation_precision": "With these settings, the correlated method runs partly below double precision."}, "structures": {"about": "r²SCAN's places in the smaller cell, in Å, of the atoms near the change, at the minimum and then at the saddle, where like atoms are paired by nearness. The saddle needn't lie beside the minimum, so the arrows needn't show a single hop, and an atom's periodic image may be nearer to the guest than the place that is shown. A star marks CCSD(T)'s region.", "unit_cell_ang": [[3.61, 0.0, 0.0], [0.0, 3.61, 0.0], [0.0, 0.0, 3.61]], "supercell_ang": [[0.0, 7.219, 7.219], [7.219, 0.0, 7.219], [7.219, 7.219, 0.0]], "atoms": ["Sb* 0.00 0.00 0.00 → 0.79 0.40 -1.08", "B* 0.61 1.40 1.36 → -0.35 1.06 0.21", "N* 1.05 0.82 -1.37 → 0.15 2.33 0.67", "N* -1.60 0.76 0.75 → -1.23 0.70 1.07", "N* 1.08 2.54 0.57 → 1.45 2.50 0.67", "B* -0.80 1.38 1.85 → -0.29 1.58 1.87", "B* 0.00 3.35 -0.23 → -0.27 3.40 -0.28", "B* 1.81 -0.24 -2.11 → 1.95 -0.54 -2.26", "N* 1.16 0.60 2.51 → 0.85 0.70 2.48", "B* -0.01 1.61 -2.11 → -0.18 1.74 -2.23", "B* 1.92 1.64 -0.31 → 2.14 1.64 -0.18", "B* -2.06 1.62 -0.26 → -2.02 1.65 -0.33", "N* 1.05 -1.36 0.82 → 1.00 -1.21 0.72", "N* -1.03 -1.21 -1.20 → -0.99 -1.21 -1.27", "B 1.94 -0.32 1.65 → 1.80 -0.26 1.55", "B -0.33 0.20 2.95 → -0.04 -0.25 3.38", "N -0.93 2.44 -1.12 → -1.09 2.55 -1.25", "B 1.83 3.39 1.55 → 1.95 3.40 1.60", "N 2.68 0.65 -2.97 → 2.68 0.62 -2.97", "N -0.93 4.25 0.66 → -1.03 4.31 0.66", "N -1.17 2.60 2.56 → -1.07 2.52 2.62", "N 0.87 2.50 -2.98 → 0.86 2.52 -3.01", "B 1.85 1.54 3.39 → 1.78 1.58 3.36", "N 2.76 0.64 0.63 → 2.85 0.61 0.70", "N 2.75 2.49 -1.18 → 2.81 2.50 -1.20", "B -1.91 3.42 1.58 → -1.90 3.40 1.60", "N 0.86 -1.15 -2.95 → 0.89 -1.27 -3.08", "N -0.93 0.66 -2.95 → -0.98 0.67 -3.03", "N 2.68 -1.15 -1.15 → 2.77 -1.25 -1.17", "B -2.10 -0.28 1.59 → -1.96 -0.32 1.66", "N 2.73 2.48 2.47 → 2.77 2.46 2.51", "N 0.86 4.24 2.45 → 0.87 4.20 2.40", "B -0.02 -2.10 1.63 → 0.01 -2.01 1.52", "N 0.87 4.25 -1.14 → 0.84 4.22 -1.11", "B 1.76 1.57 -3.86 → 1.75 1.55 -3.85", "B 3.59 1.57 -2.05 → 3.60 1.55 -2.05", "B 1.79 3.38 -2.05 → 1.77 3.35 -2.03", "B 1.81 -2.11 -0.23 → 1.79 -2.07 -0.21", "B -0.05 -2.07 -2.06 → -0.06 -2.07 -2.07", "B -1.88 -0.24 -2.07 → -1.84 -0.28 -2.08", "N -2.81 0.66 -1.19 → -2.77 0.65 -1.16", "B -1.88 -2.08 -0.23 → -1.78 -2.00 -0.29", "N -0.98 -1.13 2.40 → -0.93 -1.16 2.48", "B -0.08 3.35 3.35 → -0.05 3.37 3.39", "N -2.85 2.54 0.65 → -2.80 2.48 0.67", "B -0.04 -0.25 -3.86 → -0.03 -0.27 -3.89", "B -0.04 5.15 1.56 → -0.04 5.14 1.54", "B 3.62 -0.25 -0.26 → 3.64 -0.28 -0.24", "B 3.62 1.56 1.56 → 3.65 1.54 1.58", "N 0.86 2.45 4.24 → 0.87 2.46 4.27", "N -2.84 -1.20 0.65 → -2.74 -1.14 0.65", "N -0.94 -2.95 0.66 → -0.91 -2.93 0.63", "B -1.92 1.58 3.41 → -1.91 1.56 3.44", "N 0.86 -2.95 -1.15 → 0.88 -2.95 -1.16", "N 2.69 4.28 0.66 → 2.77 4.32 0.66"]}, "run_times": ["r²SCAN single point, in the DFT code, 2 runs (129 atoms): 5 to 8 s each on 16 vCPUs (AMD EPYC, Intel Xeon).", "HSE06 single point, in the DFT code, 2 runs (129 atoms): 22 to 36 s each on 16 vCPUs (AMD EPYC).", "RPA+ single point on r²SCAN's orbitals, in the DFT code, 2 runs (129 atoms): 664 to 818 s each on 32 vCPUs (AMD EPYC).", "RPA+ single point on HSE06's orbitals, in the DFT code, 2 runs (129 atoms): 1,139 to 1,341 s each on 32 vCPUs (AMD EPYC, Intel Xeon).", "CCSD(T) within RPA+ single point on HSE06's orbitals, in the DFT code, 2 runs (129 atoms): 1,952 to 2,476 s each on 32 vCPUs (AMD EPYC)."]}